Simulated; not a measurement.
{"formula": "Tl9YTe6", "space_group": "I4/m", "property": "electric field gradients and quadrupole couplings", "method": {"name": "r²SCAN+rVV10", "program": "dft", "known_error": "In our tests on 74 crystals, 83 quadrupole couplings of various elements lay typically 10% from the measured ones, and within 25% four times in five, though small ones can be far off."}, "notes": ["The gradients are for atoms at rest. Vzz is the tensor's principal value of largest size. A site's number counts its element's sites in the structure's order.", "Spin–orbit coupling is left out, which can move the gradients at and beside Tl and Te. In our tests it moved some heavy elements' by next to nothing, and Bi's in Bi₂Se₃ by over half.", "We haven't compared a gradient at Tl1 and Tl2 with measurement, so the known error doesn't cover it.", "The remaining notes are on the crystal's structure and ground state.", "Without spin–orbit coupling, a narrow gap in r²SCAN+rVV10 of a compound of Sb, Te, Hg or Tl can be too wide as well as too narrow.", "With spin–orbit coupling a gap in r²SCAN+rVV10 is usually too narrow, so it needn't be nearer the real one than the gap without."], "caution": "Some of these results are doubtful; see the notes after them.", "values": {"sites": {"Tl1": {"Vzz_1e21_V_per_m2": -1.35, "asymmetry": 0.0}, "Tl2": {"Vzz_1e21_V_per_m2": -12.9, "asymmetry": 0.55}, "Y": {"Vzz_1e21_V_per_m2": -3.14, "asymmetry": 0.0}, "Te1": {"Vzz_1e21_V_per_m2": -4.88, "asymmetry": 0.0, "Vzz_axis": "along c (towards a neighbouring Y)"}, "Te2": {"Vzz_1e21_V_per_m2": -6.0, "asymmetry": 0.98}}}, "structure": {"cell": {"a": 8.878, "c": 13.143}, "sites": [["Tl", "2a", 0, 0, 0], ["Tl", "16i", 0.1536, 0.3603, 0.3397], ["Y", "2b", 0, 0, 0.5], ["Te", "4e", 0, 0, 0.2653], ["Te", "8h", 0.1779, 0.3505, 0]], "relaxed_in": "r²SCAN+rVV10", "starting_structure": "a calculated one, made by putting other elements into a structure from the Materials Project or the Crystallography Open Database and relaxing it with the learned potential PET-OMat"}, "ground_state": {"method": "r²SCAN+rVV10", "program": "dft", "energy_above_hull_meV_per_atom": 0, "magnetic_order": "none"}, "notes_on_the_results": {"notes": ["By Löwdin's projections, Te1's p orbital along the axis of Vzz holds 1.51 electrons, and the two across it 1.46 each on average; Te2's p orbital along the axis of Vzz holds 1.51 electrons, and the two across it 1.43 each on average. These counts move charge from anions to cations, so they compare only between sites with like neighbours, and to about 0.03 electron. In our tests an imbalance of under 0.2 electron followed the gradient poorly.", "Where the asymmetry is near 1, Vzz's sign and axis say little."]}, "run_times": {"this_property": ["r²SCAN+rVV10 single point with electric field gradients (16 atoms, 75 k-points): 13 s on 16 vCPUs (Intel Xeon).", "r²SCAN+rVV10 single point (16 atoms, 75 k-points): 21 s on 16 vCPUs (Intel Xeon).", "Together these used 9.1 vCPU-minutes."]}}